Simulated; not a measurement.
{"formula": "LaMg2Sn2", "space_group": "I4/mmm", "property": "electric field gradients and quadrupole couplings", "method": {"name": "r²SCAN", "program": "dft", "known_error": "In our tests on 74 crystals, 83 quadrupole couplings of various elements lay typically 10% from the measured ones, and within 25% four times in five, though small ones can be far off."}, "notes": ["The gradients are for atoms at rest. Vzz is the tensor's principal value of largest size. A coupling is the size of eQVzz/h, for the isotope's tabulated quadrupole moment Q (Stone, IAEA, INDC(NDS)-0833, 2021).", "Spin–orbit coupling is left out, which can move the gradients at and beside Sn. In our tests it moved some heavy elements' by next to nothing, and Bi's in Bi₂Se₃ by over half."], "caution": "Some of these results are doubtful; see the notes after them.", "values": {"sites": {"La": {"Vzz_1e21_V_per_m2": 4.04, "asymmetry": 0.0, "Vzz_axis": "along c", "isotope": "139La", "quadrupole_coupling_size_MHz": 20.1, "highest_NQR_line_MHz": 4.32}, "Mg": {"Vzz_1e21_V_per_m2": -0.11, "asymmetry": 0.0, "isotope": "25Mg", "quadrupole_coupling_size_MHz": 0.518, "highest_NQR_line_MHz": 0.155}, "Sn": {"Vzz_1e21_V_per_m2": 15.9, "asymmetry": 0.0}}}, "structure": {"cell": {"a": 4.579, "c": 12.764}, "sites": [["La", "2a", 0, 0, 0], ["Mg", "4d", 0, 0.5, 0.25], ["Sn", "4e", 0, 0, 0.3879]], "relaxed_in": "r²SCAN", "starting_structure": "a calculated one from the Alexandria database"}, "ground_state": {"method": "r²SCAN", "program": "dft", "energy_above_hull_meV_per_atom": 35, "magnetic_order": "none"}, "notes_on_the_results": {"notes": ["At Mg and Sn, a coarser mesh of k-points may change the gradient by up to a quarter, or by 0.04 × 10²¹ V/m² where it is small.", "The remaining notes are on the crystal's structure and ground state.", "Learned potentials relaxed some other structures of this formula and put them higher, and DFT didn't calculate them, so one may still be lower."]}, "run_times": {"this_property": ["r²SCAN single point with electric field gradients, 2 runs (5 atoms): 18 s (1,600 k-points) and 24 s (3,087 k-points) on 4 vCPUs (AMD EPYC)."]}}